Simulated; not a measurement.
{"formula": "NaAuP", "space_group": "C2/m", "property": "band gap", "method": {"name": "HSE06, without phonons or spin–orbit coupling, but for the values that name the coupling", "program": "dft", "known_error": "In our tests HSE06 closed several narrow gaps, of up to 0.3 eV, and an optical one of 0.75 eV. A zero can also be false where the real crystal has a lower symmetry."}, "values": {"band_gap_eV": 0.0, "band_gap_with_spin_orbit_eV": 0.0}, "structure": {"cell": {"a": 9.089, "b": 5.723, "c": 6.083, "beta": 125.04}, "sites": [["Na", "4i", 0.1225, 0, 0.358], ["Au", "4e", 0.25, 0.25, 0], ["P", "4i", 0.4942, 0, 0.3101]], "relaxed_in": "r²SCAN", "starting_structure": "a calculated one from the Open Quantum Materials Database"}, "ground_state": {"method": "r²SCAN", "program": "dft", "energy_above_hull_meV_per_atom": 38, "band_gap_eV": 0.0, "band_gap_with_spin_orbit_eV": 0.0, "magnetic_order": "none"}, "notes_on_the_results": {"notes": ["The valence and conduction bands overlap, by at least 0.43 eV.", "When HSE06 is made self-consistent with spin–orbit coupling, any gap is still under 0.05 eV."]}, "run_times": {"this_property": ["HSE06 single point with band energies (6 atoms, 5×5×5 k-mesh, bands at 6 k-points): 22 s on 16 vCPUs (Intel Xeon).", "HSE06+SOC single point with band energies (6 atoms, 5×5×5 k-mesh, bands at 3 k-points): 3.6 min on 16 vCPUs (Intel Xeon).", "Together these used 63 vCPU-minutes."]}}